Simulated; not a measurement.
{"formula": "Lu4Hf3O12", "space_group": "P-1", "property": "point defect", "of": {"defect": "N on O's site", "site": ["O", "2i", 0.1721, 0.4267, 0.5736]}, "method": {"name": "r²SCAN supercell at one k-point, searched from several starting structures in PBEsol, corrected for its size, and set against HSE06's band edges", "program": "VASP 6.6.1, with our DFT code for the band edges and the permittivity, and pydefect 0.10.1 for the correction", "known_error": "Twenty-four acceptors' levels were 0.26 eV from measured ones on average, and mostly too deep; formation energies were 0.5 eV off for Schottky and Frenkel pairs, nearly all in halides, and a like calculation of neutral oxygen vacancies was 0.8 eV off."}, "notes": ["The band edges are HSE06's, by our DFT code, 6.2 eV apart. Aligned by the mean electrostatic potential, HSE06's valence-band top lies 0.82 eV below r²SCAN's, and its conduction-band bottom 0.32 eV above r²SCAN's, whose gap is 5.06 eV with the supercell's settings. These values leave out spin–orbit coupling, which narrows the ground state's gap by 0.15 eV. Unless it is said below, a deep level stays put while those edges move, so its depth changes by that edge's shift.", "Each charge's spin was chosen at a k-point that splits degenerate levels, and in PBEsol unless another came close there, so a higher one may be the true one. Only the nearest neighbours are listed, so longer bonds may be left out.", "The remaining notes are on the crystal's structure and ground state.", "The gap in r²SCAN is typically 20 to 30% too narrow, by our tests.", "With spin–orbit coupling a gap in r²SCAN is usually too narrow, so it needn't be nearer the real one than the gap without."], "caution": "Some of these results are doubtful; see the notes after them.", "structure": {"cell": {"a": 6.237, "b": 6.259, "c": 6.438, "alpha": 99.86, "beta": 98.75, "gamma": 99.48}, "sites": [["Lu", "2i", 0.3063, 0.1349, 0.6112], ["Lu", "2i", 0.3882, 0.6986, 0.8662], ["Hf", "1a", 0, 0, 0], ["Hf", "2i", 0.1509, 0.6039, 0.3291], ["O", "2i", 0.0284, 0.6771, 0.8864], ["O", "2i", 0.0822, 0.9185, 0.3075], ["O", "2i", 0.1721, 0.4267, 0.5736], ["O", "2i", 0.3157, 0.0699, 0.941], ["O", "2i", 0.4142, 0.5812, 0.1787], ["O", "2i", 0.4149, 0.8116, 0.5681]], "relaxed_in": "r²SCAN", "starting_structure": "a guess, made by putting other elements into another crystal's structure, and relaxing or resizing it with learned potentials"}, "values": {"stable_charges": null, "transition_levels": null, "formation_energy_with_fermi_level_at_valence_band_top_eV": null, "formation_energy_with_fermi_level_in_mid_gap_eV": null}, "ground_state": {"method": "r²SCAN", "program": "our DFT code", "energy_above_hull_meV_per_atom": 0, "magnetic_order": "none"}, "notes_on_the_results": {"notes": ["Charges from +3 to −1 were calculated, in a supercell of 76 atoms whose images lie 9.5 Å apart. There, at one mean-value k-point, away from Γ, VASP relaxed 19 defect structures with PBEsol, and then, with r²SCAN, the best at each charge that the defect held. A relaxation stops, often at its first step in the second functional, once it is predicted to gain under 4 meV more in the first or 8 meV in the second, and that gain is counted. One that runs out of steps may have up to 50 meV left. The size correction (after Kumagai and Oba) uses a static permittivity of 16.2 to 19.9 by axis. Of three sites it is on the one that is lowest at a charge of −1, by 0.17 and 0.30 eV in PBEsol. Its other charges were started only there, and on another site its levels may differ. Of the six sites that O has, only three were calculated.", "The defect's levels aren't settled, since r²SCAN puts Lu's 4f levels so high that they make much of the valence-band top, and would take a hole that belongs elsewhere.", "What follows is what came out all the same, and none of it is settled. As the Fermi level rises through the gap, the defect's charge goes from +3 to +2, then 0, then −1. (+3/+2) lies 1.28 eV above the valence-band top and 4.92 eV below the conduction-band bottom. (+2/0) lies 1.91 eV above the valence-band top and 4.28 eV below the conduction-band bottom. It takes more than one electron at once (negative U), and there the charge +1 lies 0.19 eV higher. (0/−1) lies 2.05 eV above the valence-band top and 4.15 eV below the conduction-band bottom.", "At a charge of −1, it has 2 Hf at 2.02 to 2.10 Å and 2 Lu at 2.14 to 2.30 Å, where O had 2 Hf at 2.08 to 2.19 Å and 2 Lu at 2.17 to 2.37 Å. At a charge of 0, with one unpaired electron and 63% of the atoms' spin on one N, it has 2 Hf at 2.10 to 2.24 Å, 2 Lu at 2.22 to 2.43 Å and 1 O at 2.53 Å, where O had 2 Hf at 2.08 to 2.19 Å, 2 Lu at 2.17 to 2.37 Å and 1 O at 2.63 Å. At a charge of +2, with one unpaired electron and 65% of the atoms' spin on one N, it has 1 O at 1.40 Å, 1 Hf at 2.22 Å and 1 Lu at 2.43 Å, where O had 2 Hf at 2.08 to 2.19 Å and 2 Lu at 2.17 to 2.37 Å (of which 1 Lu is now 2.45 Å away and 1 Hf is now 2.78 Å away), and lies 0.7 Å off the site. At a charge of +3, with two unpaired electrons and 59% of the atoms' spin on one N, it has 1 O at 1.28 Å and 1 Lu at 2.36 Å, where O had 2 Hf at 2.08 to 2.19 Å and 2 Lu at 2.17 to 2.37 Å (of which 1 Lu is now 3.62 Å away and 2 Hf are now 2.37 to 2.77 Å away), and lies 1.2 Å off the site.", "Formation energy, not settled: 1.16 eV with the Fermi level in mid-gap (−2.90 eV at the valence-band top and −1.94 eV at the conduction-band bottom), under the conditions of growth that favour the defect most, with chemical potentials, counted from the elements at 0 K, of −1.03 eV for N and −4.25 eV for O, in equilibrium with N₂ gas at 1000 K and 1 bar, solid Lu₂O₃ from the Materials Project and solid LuHf₄N₆ (structure by analogy). Where the energy is below zero, the defect would form until it had moved the Fermi level.", "At a charge of 0 the defect can capture an electron from the conduction-band bottom, which frees 4.15 eV. Its luminescence isn't settled, since its levels aren't, so these numbers are only for information. The atoms then move, by 3.4 amu^½ Å in mass-weighted distance, and give 1.31 eV to phonons, so the emission peaks at 2.84 eV. Of that relaxation, 0.36 eV is the correction for the cell's size, mostly for the ions' polarisation beyond it. The motion and its forces are only those within the cell. By the forces that set off that motion, the phonons' mean energy is 51 meV, and so the Huang–Rhys factor is 26. That makes the band 0.61 eV wide at half its height in the cold, and 0.70 eV at 300 K. The two states' parabolas cross 1.5 eV up, which is the classical barrier to capture without light. Any error in HSE06's gap passes into these energies."]}, "run_times": {"this_property": ["Our DFT code, r²SCAN single point (19 atoms, 48 k-points): 23 s on 4 vCPUs (AMD EPYC).", "Our DFT code, HSE06 single point with band energies (19 atoms, 3×3×3 k-mesh, bands at 6 k-points): 2.7 min on 16 vCPUs (AMD EPYC).", "Our DFT code, r²SCAN single point with band energies (19 atoms, 100 k-points, bands at 4 k-points): 15 s on 16 vCPUs (AMD EPYC).", "Our DFT code, r²SCAN DFPT Γ-point phonons, permittivity and Born charges with their ground state (19 atoms, 48 k-points, further k-points of its own for the field's response): 81 s on 16 vCPUs (AMD EPYC).", "pydefect, finite-size charge corrections, 23 runs: 2 to 3 s each on 4 vCPUs (AMD EPYC), summing to 48 s.", "Its runs, timed or not, include those on the perfect crystal, and any on an element, but not those behind its hull of competing phases."]}}